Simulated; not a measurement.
{"formula": "Ho2Te4O11", "space_group": "C2/c", "property": "dielectric response", "method": {"name": "r²SCAN perturbation theory, at 0 K", "program": "our DFT code", "known_error": "In our tests against measurements, in r²SCAN, electronic permittivities of main-group and closed-shell compounds were typically 4% too high (65 crystals), and static ones from 20 to 40 were 16% off (20, mostly measured at room temperature); in oxides with 4f in the core, three electronic ones were within 7% and four static ones under 30 were 1 to 22% off."}, "notes": ["The indices and the reflectance, at normal incidence, hold well below the gap and above the vibrations, and the polarisability is by Clausius and Mossotti's relation. A single permittivity is a mean over directions, and the single index and the reflectance follow from the mean electronic permittivity. The principal indices are listed lowest first, and the birefringence is their spread.", "Tensors have x along a and y in the plane of a and b, and a Born tensor is that of the atom at its site's listed position, with a row for each direction of the field. An element's sites are numbered in the structure's order.", "The listed frequencies are harmonic, at Γ and transverse, with each degenerate set given once. Stability away from Γ wasn't calculated.", "The values leave out spin–orbit coupling.", "The remaining notes are on the crystal's structure and ground state.", "Ho is calculated as trivalent, with its 4f electrons held in the core, so their moment and levels are left out. Its PAW file is pslibrary's, regenerated with an added f projector that was set by agreement with VASP.", "The gap in r²SCAN is usually too narrow, but the 4f levels that are left out, above all Pr's and Tb's, can really lie inside a wide gap, and make the real one narrower still.", "The ground state's values with spin–orbit coupling are our DFT code's without it, plus the changes that VASP finds in r²SCAN, since our DFT code can't add it with our PAW files that hold 4f electrons in the core."], "structure": {"cell": {"a": 12.348, "b": 5.107, "c": 16.091, "beta": 105.7}, "sites": [["Ho", "8f", 0.1185, 0.2485, 0.0363], ["Te", "8f", 0.1213, 0.2202, 0.698], ["Te", "8f", 0.1285, 0.219, 0.3747], ["O", "4e", 0, 0.6513, 0.25], ["O", "8f", 0.0236, 0.0806, 0.5949], ["O", "8f", 0.0702, 0.3914, 0.4557], ["O", "8f", 0.1467, 0.4433, 0.1664], ["O", "8f", 0.208, 0.0461, 0.947], ["O", "8f", 0.2464, 0.0629, 0.6257]], "relaxed_in": "r²SCAN", "starting_structure": "a measured one from the Crystallography Open Database"}, "values": {"static_permittivity": 22.3, "electronic_permittivity": 4.42, "ionic_permittivity": 17.9, "refractive_index": 2.1, "principal_refractive_indices": [1.967, 2.078, 2.251], "birefringence": 0.285, "reflectance_below_the_gap": 0.126, "electronic_polarisability_Å3_per_formula_unit": 31.0, "static_permittivity_tensor": [[37.0, 0, -15.1], [0, 12.1, 0], [-15.1, 0, 17.7]], "electronic_permittivity_tensor": [[4.79, 0, -0.51], [0, 4.32, 0], [-0.51, 0, 4.15]], "born_charges_e": [{"site": "Ho", "mean": 4.3, "tensor": [[3.96, 0.1, -0.46], [-0.04, 4.47, 0.22], [-0.23, -0.1, 4.48]]}, {"site": "Te1", "mean": 4.2, "tensor": [[5.57, -0.69, -1.15], [-0.05, 3.34, 0.63], [-1.26, 0.9, 3.71]]}, {"site": "Te2", "mean": 3.8, "tensor": [[4.64, 0.93, -0.36], [0.44, 3.9, -0.49], [-0.38, -0.56, 2.86]]}, {"site": "O1", "mean": -2.61, "tensor": [[-4.42, 0, 1.13], [0, -1.54, 0], [1.9, 0, -1.87]]}, {"site": "O2", "mean": -2.26, "tensor": [[-2.31, -0.39, -0.31], [-0.45, -1.96, -0.69], [-0.35, -0.45, -2.52]]}, {"site": "O3", "mean": -2.17, "tensor": [[-2.25, 0.32, 0.91], [0.38, -2.13, -1.01], [0.45, -0.85, -2.12]]}, {"site": "O4", "mean": -2.05, "tensor": [[-1.63, 0.67, 0.42], [0.26, -2.63, -0.89], [0.13, -0.48, -1.89]]}, {"site": "O5", "mean": -2.09, "tensor": [[-2.02, -0.29, -0.03], [-0.3, -2.32, -1.18], [-0.1, -0.8, -1.95]]}, {"site": "O6", "mean": -2.43, "tensor": [[-3.74, -0.72, 0.41], [-0.93, -1.91, -0.32], [0.8, -0.02, -1.63]]}], "infrared_active_frequencies_cm-1": [40, 40, 61, 72, 106, 117, 119, 126, 136, 152, 159, 163, 168, 169, 185, 189, 193, 202, 210, 213, 242, 256, 271, 284, 295, 302, 321, 327, 359, 365, 373, 375, 387, 424, 430, 472, 472, 555, 607, 610, 663, 669, 687, 698, 743, 757, 773, 785], "permittivity_that_each_adds": [0.12, 0.08, 0.02, 5.27, 1.78, 0.06, 0.42, 0.5, 0.13, 1.56, 0.18, 0.57, 1.0, 0.41, 0.01, 1.02, 0.03, 0.3, 0.08, 0.09, 0.33, 0.61, 0.03, 0.63, 0.01, 0.4, 0.44, 0.0, 0.07, 0.08, 0.07, 0.04, 0.07, 0.11, 0.01, 0.0, 0.04, 0.39, 0.18, 0.26, 0.1, 0.08, 0.09, 0.02, 0.08, 0.09, 0.01, 0.01], "other_optical_frequencies_cm-1": [58, 82, 84, 92, 95, 101, 106, 115, 118, 119, 133, 134, 142, 154, 158, 163, 171, 172, 178, 190, 205, 227, 238, 241, 246, 263, 294, 303, 307, 314, 327, 365, 376, 377, 391, 394, 421, 423, 445, 445, 577, 616, 628, 681, 684, 704, 705, 758, 774, 790, 792], "highest_polar_longitudinal_frequency_cm-1": 817}, "ground_state": {"method": "r²SCAN", "program": "our DFT code", "energy_above_hull_meV_per_atom": 0, "magnetic_order_without_4f_moments": "none"}, "notes_on_the_results": {"notes": ["Of the 17.9 that the ions add to the mean permittivity, 5.27 comes from the vibration at 72 cm⁻¹ (kinetic energy 62% Te, 23% Ho and 15% O), 1.78 from that at 106 cm⁻¹ (54% Te and 36% O) and 1.56 from that at 152 cm⁻¹ (37% O, 34% Ho and 29% Te). The lowest vibration that adds 0.1 or more is at 40 cm⁻¹ (41% Te, 39% Ho and 19% O), and adds 0.12. The polar vibrations' mean frequency, weighted by what each adds and taken over inverse squares, is 106 cm⁻¹.", "The lowest optical vibration's kinetic energy is 41% Te, 39% Ho and 19% O, and the highest one's 92% O.", "The structure's symmetry forbids piezoelectricity."]}, "run_times": {"this_property": ["Our DFT code, r²SCAN DFPT Γ-point phonons, permittivity and Born charges with their ground state (34 atoms, 25 k-points, 192-point k-mesh for the field's response in a reduced basis): 53 min on 16 vCPUs (AMD EPYC)."]}}